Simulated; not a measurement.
{"formula": "KMnCrCl5", "space_group": "C2/c", "property": "orbital make-up of the electronic states", "method": {"name": "r²SCAN+U+rVV10 (U = 1.7 eV on Mn and 1 eV on Cr), with Löwdin's projections of the states", "program": "our DFT code", "known_error": "In our tests on eleven compounds of Cr to Ni, VASP's U, which acts on other orbitals than our DFT code's, gave the d states 1 to 9 points more of the valence edge, in one made the lowest empty state another band's, and moved the d states' centre up by up to 0.4 eV and the anion's p down by up to 0.6 in the five where those were compared, while another choice of orbitals often changes a share by 10 to 60% of itself."}, "notes": ["Our DFT code projects the states on free atoms' orbitals, made orthogonal by Löwdin's method, and our own script averages over energy, so counts and shares are approximate.", "A shell's centre is the mean energy of the middle 80% of its filled states, over all its element's atoms, and its marks are the means around their 10% and 90% points. Its count includes its share of the bonds, so a formally empty shell has one too.", "Energies are from the valence-band top, and states are counted down to −12 eV, or −17 for K 3p, Cr 3d and Cl 3p. A shell may have gaps between its marks, so its centre is a mean and needn't be a level. Weight in a distant band can pull a mark far out, and the centre too.", "The U lowers the filled states of the shell that it acts on and raises the empty ones, so these figures depend on its size.", "The shares of the highest filled and the lowest empty state are means over any states that are degenerate with them. Those within 0.3 eV can differ, since a flatter band nearby can outweigh that state.", "The rest of the states lies in shells that aren't named, such as most elements' outer s, or in no orbital, as between the atoms. Most metals' empty p shells aren't projected on, so their neighbours' counts and shares take in part of that weight.", "The remaining notes are on the crystal's structure and ground state.", "In our tests on five chlorides and bromides, the gap in r²SCAN with a U was up to 1.5 eV too narrow.", "r²SCAN+U+rVV10 can choose the wrong magnetic order, or give one to a crystal that really has none."], "caution": "The crystal's structure or ground state is in some doubt; see the notes after the results.", "structure": {"cell": {"a": 8.673, "b": 11.438, "c": 8.819, "beta": 109.06}, "sites": [["K", "4e", 0, 0.3568, 0.25], ["Mn", "4e", 0, 0.6933, 0.25], ["Cr", "4a", 0, 0, 0], ["Cl", "4e", 0, 0.0792, 0.25], ["Cl", "8f", 0.1288, 0.1832, 0.6104], ["Cl", "8f", 0.1772, 0.4204, 0.9567]], "relaxed_in": "r²SCAN+U+rVV10 (U = 1.7 eV on Mn and 1 eV on Cr)", "starting_structure": "a calculated one from the Alexandria database"}, "values": {"filled_shells": {"K 3p": {"electrons_per_atom": 6.0, "centre_eV": -13.1, "lower_mark_eV": -13.1, "upper_mark_eV": -13.1}, "Mn 3d": {"electrons_per_atom": 5.2, "centre_eV": -3.73, "lower_mark_eV": -5.1, "upper_mark_eV": -1.7}, "Cr 3d": {"electrons_per_atom": 4.6, "centre_eV": -1.77, "lower_mark_eV": -4.6, "upper_mark_eV": -0.1}, "Cl 3p": {"electrons_per_atom": 5.6, "centre_eV": -3.43, "lower_mark_eV": -5.0, "upper_mark_eV": -2.0}}, "shares_within_0.3_eV_of_the_valence_band_top_percent": {"Cr 3d": 71, "Cl 3p": 22, "Mn 3d": 2, "the rest": 5}, "shares_within_0.3_eV_of_the_conduction_band_bottom_percent": {"Cr 3d": 72, "Cl 3p": 16, "Mn 3d": 4, "the rest": 8}, "shares_of_the_highest_filled_state_percent": {"Cr 3d": 69, "Cl 3p": 24, "Mn 3d": 2, "the rest": 5}, "shares_of_the_lowest_empty_state_percent": {"Cr 3d": 75, "Cl 3p": 13, "Mn 3d": 3, "the rest": 8}, "other_spins_edge_below_the_valence_band_top_eV": 1.45, "other_spins_edge_above_the_conduction_band_bottom_eV": 1.86, "top_and_bottom_have_opposite_spins": false}, "ground_state": {"method": "r²SCAN+U+rVV10", "program": "our DFT code", "energy_above_hull_meV_per_atom": 50, "magnetic_order": "ferrimagnetic"}, "notes_on_the_results": {"notes": ["The highest energy at which K 3p holds most of the states is −13.06 eV, and the next band begins 7.10 eV above that.", "The remaining notes are on the crystal's structure and ground state.", "The electrons with a U may settle in several states, and this is the lowest that a search found in this cell."]}, "run_times": {"this_property": ["Our DFT code, r²SCAN+U+rVV10 single point with density of states (16 atoms, 48 k-points, 567-point k-mesh for the density of states, spin-polarised): 2.0 min on 16 vCPUs (Intel Xeon)."]}}